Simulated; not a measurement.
{"formula": "BiTaS4", "space_group": "C2/m", "property": "lattice thermal conductivity", "of": {"temperature_K": 300}, "method": {"name": "harmonic phonons by finite displacements in r²SCAN+rVV10", "program": "Our DFT code for the forces and phonopy 4.13 for the interpolation, with our own scripts for the force constants and sums", "known_error": "In our tests of r²SCAN, 11 of 136 crystals with a measured structure had an imaginary mode, and in 7 crystals whose lowest mode was at 20i to 73i cm⁻¹, VASP's lay within 9 cm⁻¹ of it."}, "notes": ["The electrons are smeared by 0.15 eV, which weakens any anomaly that comes from the Fermi surface.", "In a metal an imaginary mode can depend on the functional: in our test on a compound without moments, one of about 70i cm⁻¹ in r²SCAN was a real 75 in PBEsol.", "The k-points can move a metal's low modes far: in our tests a denser mesh raised one by half in one metal, and made a large imaginary one real in another.", "The vibrations are calculated without spin–orbit coupling, which can shift them with such heavy atoms."], "caution": "Some of these results are doubtful; see the notes after them.", "values": {"conductivity_W_per_m_K": null}, "structure": {"cell": {"a": 13.141, "b": 3.658, "c": 6.718, "beta": 118.9}, "sites": [["Bi", "2a", 0, 0, 0], ["Ta", "2d", 0, 0.5, 0.5], ["S", "4i", 0.1222, 0, 0.7599], ["S", "4i", 0.3733, 0, 0.6681]], "relaxed_in": "r²SCAN+rVV10", "starting_structure": "a calculated one from the Alexandria database"}, "ground_state": {"method": "r²SCAN+rVV10", "program": "our DFT code", "energy_above_hull_meV_per_atom": 67, "magnetic_order": "none"}, "notes_on_the_results": {"notes": ["No conductivity was calculated, since the Boltzmann equation needs every phonon to be real.", "The imaginary modes weren't calculated again with more k-points, although too few can make one where the bands are steep.", "There are imaginary modes at 6 of the 6 wavevectors that were calculated. The lowest calculated mode is 101i cm⁻¹ at Γ. It has 53% of its kinetic energy on Ta and 42% on S, and moves the atoms mostly along b. S moves furthest. So the crystal, as calculated, would distort at 0 K, unless zero-point motion prevents it. Heat can make such a structure stable, which harmonic phonons can't show.", "The remaining notes are on the crystal's structure and ground state.", "The ground state's bands, in r²SCAN+rVV10, touch or overlap only slightly, and that functional can close a real gap."]}, "run_times": {"this_property": ["Our DFT code, r²SCAN+rVV10 single point, 58 runs: from 10 s (6 atoms, 768 k-points) to 34 s (12 atoms, 384 k-points) on 16 vCPUs (AMD EPYC), summing to 23 min.", "phonopy, phonon spectrum and thermal properties from given force constants (6 atoms): 2 s on 4 vCPUs (AMD EPYC).", "phonopy, phonon density of states from given force constants (6 atoms): 2 s on 4 vCPUs (AMD EPYC).", "Together these used 6.2 vCPU-hours."]}}